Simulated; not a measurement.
{"material": "amorphous Si₂₇Sb₈As₇Se₅₈", "family": "infrared chalcogenide glasses", "design": {"base": "Se", "second": "Si", "second_percent": 27, "third": "Sb", "third_percent": 8, "fourth": "As", "fourth_percent": 7}, "nominal_atomic_percent": {"As": 7.0, "Sb": 8.0, "Se": 58.0, "Si": 27.0}, "method": "A learned potential (a NEP) cooled 6 melts of about 100 atoms (starting temperature 1200 K) at 0.7 K/ps, under 0.3 GPa, and another, PET-MAD, annealed them. r²SCAN+rVV10 then relaxed each glass's atoms and volume at 0 K. The melts were cooled under a load, which was chosen to bring six trial glasses near their measured densities. So fast a quench leaves more disorder than a real glass has, and the composition may really crystallise or unmix. VASP then calculated the cells in r²SCAN+rVV10 at one k-point, without spin. A cell counts as relaxed if no force is over 0.15 eV/Å. A learned potential proposes how the ions follow a strain or a field, and directions in which it slides are pinned. That can leave one cell's modulus a fifth too high. The moduli are Voigt's averages, an upper bound. Neighbours are counted within 0.4 Å of the sum of their covalent radii but not across four-membered rings, and their means are over the atoms. The mean bond length averages each kind of bond's median. The formation energy is from the elements' crystals and molecules, whose runs had their own cutoff and k-meshes, with no correction. The electrons' responses are plain r²SCAN's. The spectrum is of independent electrons on a finer mesh, with the empty bands raised by HSE06's shift. Tauc's line is fitted where α is 100,000 to 400,000 per cm. The index is at 1550 nm, from that spectrum alone. The index leaves out the defects' absorption, below the Tauc gap or under 0.25 eV in r²SCAN. A nearly gapless cell's index can be a fifth from the others'.", "check_against_measurements": {"summary": "Against measurements on chalcogenide films and glasses, this method's mean error, and its root-mean-square error in a change, were: density 3% low and 4% (32 cases, and 1 with no value); Young's modulus 14% low and 20% (32 cases); index 7% high and 11% (18 cases); dielectric constant κ 4% high and 24% (8 cases, and 2 with no value); Tauc gap 22% low and 29% (27 cases). Over amorphous materials of all sorts, they were 1% high and 2% for 50 bond lengths, and 1% high and 13% for 53 coordination numbers. Between like materials the Tauc gap did no better than predicting no change. There were too few cases to judge dielectric constant κ. No formation energy or thermal conductivity was compared.", "properties": {"density": {"bar": "met", "least_change_taken_as_resolved": "10%"}, "Young's modulus": {"bar": "missed, with an error in a change of 20%, against a bar of 13% and 44% for predicting no change", "least_change_taken_as_resolved": "22%"}, "refractive index": {"bar": "missed, with an error in a change of 11%, against a bar of 3.5% and 22% for predicting no change", "least_change_taken_as_resolved": "13%"}, "mean bond length": {"bar": "missed, with an error in a change of 2.7% among films, against a bar of 2% and 22% for predicting no change", "least_change_taken_as_resolved": "4%"}, "mean coordination number": {"bar": "missed, with an error in a change of 13% (15% among films), against a bar of 10% and 69% for predicting no change", "least_change_taken_as_resolved": "17%"}}, "failed": {"Tauc gap, between like materials": "an error in a change of 29%, against a bar of 9% and 24% for predicting no change"}}, "remarks": ["Tauc's line is fitted to the cells' mean r²SCAN spectrum of independent electrons, raised by that much, where α is 100,000 to 400,000 cm⁻¹."], "density_g_per_cm3": {"mean": 3.729, "standard_error": 0.057, "cells": 6}, "youngs_modulus_gpa": {"mean": 16.853, "standard_error": 1.528, "cells": 6}, "refractive_index": {"mean": 2.407, "standard_error": 0.048, "cells": 4}, "static_dielectric_constant": {"mean": 8.002, "standard_error": 0.303, "cells": 3}, "tauc_gap_ev": {"mean": 1.993, "standard_error": 0.107, "cells": 4}, "mean_coordination": {"mean": 2.687, "standard_error": 0.004, "cells": 6}, "mean_bond_length_angstrom": {"mean": 2.366, "standard_error": 0.005, "cells": 6}, "formation_energy_ev_per_atom": {"mean": -0.308, "standard_error": 0.004, "cells": 6}, "reuss_lower_bound_on_youngs_modulus_gpa": 13.885, "neighbours": {"As": {"As": {"number": 0.619, "median_distance_angstrom": 2.484}, "Sb": {"number": 0.524, "median_distance_angstrom": 2.705}, "Se": {"number": 0.833, "median_distance_angstrom": 2.426}, "Si": {"number": 1.024, "median_distance_angstrom": 2.382}}, "Sb": {"As": {"number": 0.458, "median_distance_angstrom": 2.705}, "Sb": {"number": 0.333, "median_distance_angstrom": 2.946}, "Se": {"number": 2.042, "median_distance_angstrom": 2.613}, "Si": {"number": 0.125, "median_distance_angstrom": 2.668}}, "Se": {"As": {"number": 0.101, "median_distance_angstrom": 2.426}, "Sb": {"number": 0.283, "median_distance_angstrom": 2.613}, "Si": {"number": 1.616, "median_distance_angstrom": 2.29}}, "Si": {"As": {"number": 0.267, "median_distance_angstrom": 2.382}, "Sb": {"number": 0.037, "median_distance_angstrom": 2.668}, "Se": {"number": 3.472, "median_distance_angstrom": 2.29}, "Si": {"number": 0.224, "median_distance_angstrom": 2.355}}}, "spectrum": {"note": "Near and below the gap it includes the defect states that so fast a quench leaves.", "photon_energy_ev": [1.0, 1.5, 2.0, 2.5, 3.0, 3.5, 4.0, 4.5, 5.0], "epsilon_2": [0.0, 0.144, 0.569, 1.301, 2.609, 4.23, 5.675, 6.464, 6.887]}, "notes_on_the_results": {"remarks": ["Cell 1 gave no response to a field. Its gap in r²SCAN is under 0.25 eV, which is too narrow for a finite field.", "HSE06's highest filled and lowest empty levels at Γ, which may be a defect's, lie 0.07, 1.79, 1.09, 1.84 eV apart in the cells. It puts the six levels on each side of the gap 0.48 eV further apart, on average, than r²SCAN does.", "The cells' own indices are 2.291, 2.518, 2.372, 2.443, and those cells' mean density is 3.724 g/cm³."]}, "run_times": ["melt and quench on a learned NEP in LAMMPS, and an anneal on PET-MAD-S 1.6, 6 runs (96 to 101 atoms): 1,195 to 1,603 s each on 4 vCPUs (AMD EPYC).", "r²SCAN+rVV10 relaxation in VASP, 6 runs (96 to 101 atoms): 426 to 4,192 s each on 16 vCPUs (AMD EPYC, Intel Xeon).", "r²SCAN response to a field in VASP, with no result: 213 s on 16 vCPUs (AMD EPYC).", "r²SCAN+rVV10 elastic constants in VASP, 6 runs (96 to 101 atoms): 764 to 1,962 s each on 16 vCPUs (AMD EPYC, Intel Xeon).", "HSE06 levels in VASP, 4 runs (96 to 101 atoms): 135 to 1,228 s each on 16 vCPUs (AMD EPYC, Intel Xeon).", "r²SCAN optical spectrum in VASP, 4 runs (96 to 101 atoms): 395 to 827 s each on 16 vCPUs (AMD EPYC).", "r²SCAN response to a field in VASP, 3 runs (99 to 101 atoms): 1,166 to 2,087 s each on 16 vCPUs (AMD EPYC, Intel Xeon).", "r²SCAN+rVV10 force constants in VASP, 3 runs (99 to 101 atoms): 440 to 1,199 s each on 16 vCPUs (AMD EPYC, Intel Xeon)."]}